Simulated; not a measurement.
{"formula": "TmCoGa5", "space_group": "P4/mmm", "property": "surface energy and work function", "of": {"face": "(1 0 0)", "terminations": ["TmCoGa2, with 3 Ga at 2.08 Å beneath it as cut", "3 Ga, with TmCoGa2 at 2.08 Å beneath it as cut"]}, "method": {"name": "r²SCAN on a slab", "program": "our DFT code", "known_error": "In our r²SCAN tests, work functions were 0.2 eV too low on average and up to 0.7 (37 faces of 16 crystals), and five elements' mean surface energies within 21% of measurement; compounds' are untested."}, "notes": ["The slab has no spin, so any moment that Co would take up at the face is left out.", "The surface stress is rough: in our test on one face of a metal, it went from 0.8 to 1.9 N/m with the mesh and the thickness.", "The cut breaks 21.5 Ga–Ga (2.94 Å), 14.4 Tm–Ga (2.94 Å) and 7.2 Co–Ga (2.44 Å) bonds per nm², for the two new faces together.", "The slab's two sides differ, so its energy and stress are their means, and any pair of numbers is in the order of the terminations.", "The slab is bare and stoichiometric. A learned potential (PET-OMat) chose its cut and starting positions, from which r²SCAN relaxed it, with its middle held. A reconstruction may have been missed, and no other thickness was tried.", "The remaining notes are on the crystal's structure and ground state.", "Tm is calculated as trivalent, with its 4f electrons held in the core, so their moment and levels are left out. Its PAW file is pslibrary's, regenerated with an added f projector that was set by agreement with VASP."], "values": {"mean_surface_energy_J_per_m2": 1.33, "work_function_eV": [4.15, 4.67], "mean_tensile_surface_stress_averaged_over_directions_N_per_m": 1.9, "outer_atoms_move_out_from_slab_middle_A": [{"Tm": 0.02, "Co": -0.12, "Ga": 0.15}, {"Ga": 0.09}]}, "structure": {"cell": {"a": 4.158, "c": 6.7}, "sites": [["Tm", "1a", 0, 0, 0], ["Co", "1b", 0, 0, 0.5], ["Ga", "1c", 0.5, 0.5, 0], ["Ga", "4i", 0, 0.5, 0.3096]], "relaxed_in": "r²SCAN", "starting_structure": "a calculated one from the Materials Project", "slab": {"atoms": 28, "thickness_A": 16.6, "surface_cell": {"a": 4.16, "b": 6.7, "gamma": 90.0}}}, "ground_state": {"method": "r²SCAN", "program": "our DFT code", "energy_above_hull_meV_per_atom": 0, "magnetic_order_without_4f_moments": "none"}, "notes_on_the_results": {"notes": ["Another cut of this face gives 1.42 J/m²."]}, "run_times": {"this_property": ["The learned potential PET-OMat, first guess at the structure, which DFT may not use (7 atoms): 7 s on 4 vCPUs (Intel Xeon).", "The learned potential PET-OMat, screening and relaxations of candidate slabs, 3 runs (at most 112 atoms): from 36 s (1 face) to 2.8 min (13 faces) on 16 vCPUs, summing to 4.3 min.", "Our DFT code, r²SCAN relaxation in a fixed cell, 4 runs (cell with vacuum): from 18 s (14 atoms, 81 k-points, 4 steps) to 2.1 min (56 atoms, 27 k-points, 6 steps) on 16 vCPUs, summing to 4.5 min.", "Our DFT code, r²SCAN single point, 4 runs: from 32 s (28 atoms, 117 k-points, cell with vacuum) to 60 s (35 atoms, 70 k-points, cell with vacuum) on 16 vCPUs, summing to 3.0 min.", "Our DFT code, r²SCAN single point, 4 runs: from 34 s (7 atoms, 1,690 k-points) to 1.7 min (7 atoms, 2,100 k-points) on 4 vCPUs (Intel Xeon), summing to 4.4 min.", "Together these used 3.4 vCPU-hours.", "These runs were for 4 cuts of its faces together."]}}